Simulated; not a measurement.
{"formula": "Er7IrI12", "space_group": "R-3", "property": "Mössbauer parameters", "of": {"nucleus": "193Ir"}, "method": {"name": "r²SCAN+rVV10", "program": "our DFT code", "known_error": "These runs use's own PAW data, which differ from the ground state's."}, "notes": ["Spin–orbit coupling is left out, which can move the gradients at and beside Ir and I. In our tests it moved some heavy elements' by next to nothing, and Bi's in Bi₂Se₃ by over half.", "The remaining notes are on the crystal's structure and ground state.", "Er is calculated as trivalent, with its 4f electrons held in the core, so their moment and levels are left out. Its PAW file is pslibrary's, regenerated with an added f projector that was set by agreement with VASP.", "The ground state's values with spin–orbit coupling are our DFT code's without it, plus the changes that VASP finds in r²SCAN, since our DFT code can't add it with our PAW files that hold 4f electrons in the core."], "caution": "The crystal's structure or ground state is in some doubt; see the notes after the results.", "values": {"sites": {"Ir": {"isomer_shift_mm_per_s": 3.39, "quadrupole_splitting_mm_per_s": -0.77, "Vzz_1e21_V_per_m2": -5.02, "asymmetry": 0, "Vzz_axis": "along c"}}}, "structure": {"cell": {"a": 15.31, "c": 10.658}, "sites": [["Er", "3a", 0, 0, 0], ["Er", "18f", 0.0439, 0.1592, 0.3607], ["Ir", "3b", 0, 0, 0.5], ["I", "18f", 0.0159, 0.5872, 0.1586], ["I", "18f", 0.0505, 0.1801, 0.8402]], "relaxed_in": "r²SCAN+rVV10", "starting_structure": "a calculated one from the Materials Project"}, "ground_state": {"method": "r²SCAN+rVV10", "program": "our DFT code", "energy_above_hull_meV_per_atom": 0, "magnetic_order_without_4f_moments": "none"}, "notes_on_the_results": {"notes": ["The parameters are for atoms at rest. Velocities are for the γ ray of 73 keV. The splitting has the sign of eQVzz, for the ground level's tabulated quadrupole moment Q of +751 mb (Stone, IAEA, INDC(NDS)-0833, 2021).", "By Löwdin's projections in our DFT code, Ir's d orbitals hold 7.79 electrons, and dxy + dx²−y² − (dxz + dyz)/2 − dz² is −0.01, with z along the axis of Vzz. These counts move charge from anions to cations, so they compare only between sites with like neighbours, and to about 0.03 electron. A positive imbalance makes Vzz more positive, but uneven p orbitals, which aren't counted, often outweigh it.", "The isomer shift is against Ir metal, from the density at the nucleus by a straight line that is fitted to the measured shifts of 7 sites. So few sites make the known error itself unsure, and five of them are complex ions, which we calculated in salts of our own choice. Any hyperfine field from the 4f moments of Er is left out.", "The remaining notes are on the crystal's structure and ground state.", "The ground state's band edges weren't searched for again with spin–orbit coupling, so its gap with that may be too wide.", "In r²SCAN+rVV10, a gap as narrow as this crystal's is often half the real one, or less."]}, "run_times": {"this_property": ["Our DFT code, r²SCAN+rVV10 single point with electric field gradients (20 atoms, 4×4×4 k-mesh): 41 s on 4 vCPUs (Intel Xeon).", "Our DFT code, r²SCAN+rVV10 single point (20 atoms, 4×4×4 k-mesh): 32 s on 16 vCPUs (AMD EPYC).", "Together these used 11 vCPU-minutes."]}}